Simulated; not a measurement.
{"step": "Rh(acac)(CO)2* → Rh(CO)2* + acac*", "covered_by": "NH*, 14 in the cell, or 7.9 a nm²", "abbreviations": {"acac": "acetylacetonate, C5H7O2"}, "face": "Rh(211)", "about": "Part of a network of reactions for the thermal atomic layer deposition of Rh on itself. The slab was cut from the crystal at rev-vdW-DF2's lattice (a = 3.811 Å), and is 8.4 Å thick, with its lowest 50% of atoms held. It has (111) terraces three atoms wide, between (100) steps. In rev-vdW-DF2's tests of this slab with Cl, CO and an adatom, a finer k-mesh than the energies' moved an energy of adsorption by up to 0.02 eV (1.3%), a wider cell (where the site was the same) by 0.006 eV (0.4%), and more held layers by 0.03 eV (1.7%), where the percentages are of those energies' mean size. The clean slab has no moment in rev-vdW-DF2, but r²SCAN+rVV10 has a magnetic state that is 2 meV an atom lower, which isn't used.", "method": "Plane-wave PAW DFT in our DFT code. rev-vdW-DF2 made the structures and vibrations, from starts that learned potentials proposed, and r²SCAN+rVV10, optB88-vdW and RPBE are single points on those structures. optB88-vdW is close kin to rev-vdW-DF2, so their agreement shows little. RPBE has no dispersion, so it binds large fragments too weakly, to the slab and to each other. A star marks what is adsorbed. Energies are electronic, with no zero-point energy unless they say so. PET-MAD ran with D3 dispersion. The slab is Rh120, with its lowest 60 atoms held, in a cell of 1.78 nm² by 27.5 Å, with a dipole correction. Its k-mesh is 2×2 shifted for structures and 2×2 shifted for energies, which are extrapolated from a Gaussian smearing of 0.2 eV. Each energy had a search for lower electronic states. rev-vdW-DF2's also tested for a magnet, and the other methods have spin only where it found one. In a bond or a structure the slab's atoms are marked (s) and the layer's (l), and z is from the slab's highest atom under the layer alone. Atoms count as bonded within 1.22 times the sum of their covalent radii plus 0.1 Å, and hollows of different stacking aren't told apart. Wavenumbers are with the slab held still, so by the reduced mass the stretch of a bond to one of its atoms is too low, by up to about half where that atom is much the lighter. The layer is held still too, so the stretch of a heavy atom's bond to one of its light atoms can be several times too low. The layer's copies are spectators, and whatever the equation names is added to them. Every structure has that same count, which stay whole on the slab but are arranged anew, and its energy is taken against the layer alone, as its own search arranged it, which needn't be the lowest way. What is added can squeeze the spectators into the rest of a small cell, which can cost more than on a wide face at this coverage. Only a metal atom that is added, bare or in a complex, may bond to spectators, and not if one of its ligands is their like. Any other bond to one counts as another species, and so as another step. Whether such a layer would form, or last at a process's temperature, isn't tested here. Each reactant and product is at its lowest found, in a cell of its own with the whole layer. But Rh(acac)(CO)2* was sought by landing the free molecule, so a lower form may lie behind a barrier. A path may pass through such a form, and the values still count from the given one.", "the_layer_alone_in_rev-vdW-DF2": {"copies_by_their_bonds": {"N to 3 Rh": 10, "N to 4 Rh": 4}}, "search": "The learned potential PET-MAD began 32 scans, tried tops in 32 further arrangements of the spectators, and refined the lowest. DFT tried 2 of its lowest paths, and a lower one may exist. Moves between sites, of the spectators too, are taken to be faster than the step.", "known_errors": ["Against 15 barriers of small molecules on Ru, Rh, Ir and NiAl, derived from measurements (three are those of functionals that match molecular beams, one of them RPBE), the mean absolute error was 0.41 eV (46% of the mean size) in rev-vdW-DF2, 0.50 (55%) in r²SCAN+rVV10, 0.35 (39%) in optB88-vdW and 0.16 (18%) in RPBE. On average rev-vdW-DF2 put the 7 from the gas 0.56 eV (77%) too low, the 5 splittings on the surface 0.29 eV (31%) too low and the 3 recombinations 0.28 eV (22%) too high. In rev-vdW-DF2, 29 differences between them of over 0.2 eV (0.87 on average) were 58% off, and 86% had the right sign. So rev-vdW-DF2 missed our pass mark (0.2 eV and 25%, with differences under 50% off and 85% right in sign). RPBE met it. Trends between faces are barely tested. No measured case had a halogen, a precursor or a large ligand, or was on Mo or a silicide.", "In all 26 whole reactions that were checked against tabulated enthalpies (of metal halides, carbonyls and RuO₄), all four methods put the way from the gaseous precursor to the film too far uphill, by a mean 1.6 to 1.9 eV a molecule (47% to 57% of the mean size). Their spread doesn't show this error, and how it's shared among the steps is unknown.", "That check is of clean faces. Among spectators only two values were checked, water's binding among O on Ru and CO's barrier to burning among O on Rh (with 0.44 of a layer, against the measured 0.5), and the mean absolute error was 0.18 eV (20% of the mean size) in rev-vdW-DF2, 0.33 (37%) in r²SCAN+rVV10, 0.18 (21%) in optB88-vdW and 0.27 (30%) in RPBE. These are too few for a pass.", "A lower arrangement may exist. A fragment that is no step's reactant has seldom had such a start.", "Of 161 random states and tops on covered faces, a search twice as long from another seed found one lower by over 0.1 eV for 29 (18%), by 1.12 eV at most, and only a higher one for 25. It found one for 1 of the 2 that had none.", "In 14 random cases with no spin in the narrower cells, VASP's r²SCAN+rVV10 gave the saddles' heights over their two ends within 0.008 eV of this program's on average (1.0% of their mean size), and 0.04 eV at worst."], "outcome": "The top is a saddle that was converged on DFT's forces, with a negative curvature along its mode. DFT relaxations from its two sides gave the structures before and after it. Those could stop at 0.05 eV/Å, so either may be a shelf and no true minimum. It's the highest point of a path of several stages, not all of which DFT followed.", "top_above_the_reactants_eV": {"covered": {"rev-vdW-DF2": 1.26, "r²SCAN+rVV10": 1.3, "optB88-vdW": 1.34, "RPBE": 1.25, "range": "0.09 eV, 7% of their mean size (0.08 eV without RPBE)"}, "clean": {"rev-vdW-DF2": 0.33, "r²SCAN+rVV10": 0.34, "optB88-vdW": 0.36, "RPBE": 0.39}}, "top_above_the_free_molecule_eV": {"covered": {"rev-vdW-DF2": -0.58, "r²SCAN+rVV10": -0.95, "optB88-vdW": -0.72, "RPBE": 1.26, "range": "2.21 eV, 252% of their mean size (0.37 eV without RPBE)", "signs": "differ, but only by RPBE's"}, "clean": {"rev-vdW-DF2": -3.79, "r²SCAN+rVV10": -4.43, "optB88-vdW": -3.72, "RPBE": -1.3}}, "rise_of_the_top_from_the_clean_face_eV": {"rev-vdW-DF2": 3.22, "r²SCAN+rVV10": 3.48, "optB88-vdW": 3.0, "RPBE": 2.56, "range": "0.92 eV, 30% of their mean size (0.48 eV without RPBE)", "signs": "agree"}, "entrance": "PET-MAD pressed the molecule through the layer onto the slab and lifted it off in several ways, and DFT relaxed only the highest point of the lowest one or two, with the height of its centre held and springs that keep its bonds from stretching far, which can raise it. A point whose layer then moved by over 0.8 Å is passed over, so the easiest way in may be lower. It lay 2.8 Å from the slab, and at -0.77 eV against the free molecule in rev-vdW-DF2. So no clear barrier over the gas was seen, but the potential may hide one further in.", "rates": {"about": "By transition-state theory, at kT/h over the highest in free energy of the top and the two sides, with no tunnelling, diffusion or count of equivalent paths. Where two fragments meet, a constant is per site, and is to be multiplied by both coverages. The adsorbate's atoms vibrate harmonically on a rigid slab, with imaginary modes and those under 50 cm⁻¹ raised to that, which understates the entropy of what is loosely bound. They leave out the layer's own vibrations and the entropy of its arrangements. The products apart have no energy here, so no rise to them is counted.", "°C": [200, 300, 400], "forward": {"rev-vdW-DF2_zero_point_change_to_the_top_eV": -0.06, "rev-vdW-DF2_prefactor_over_the_top_at_300_°C_per_s": "6.5e+13", "log10_rate_constant_per_s": {"rev-vdW-DF2": [1.0, 3.3, 4.9], "r²SCAN+rVV10": [0.5, 2.9, 4.6], "optB88-vdW": [0.1, 2.6, 4.3], "RPBE": [1.0, 3.3, 5.0], "range": [0.9, 0.7, 0.7], "range_without_RPBE": [0.9, 0.7, 0.6]}}, "from_the_gas": {"about": "Of an ideal gas that is trapped at every collision, and then either leaves or takes this step, on 15 sites a nm². It assumes a free way to where the path begins, which may be a ready hole in the layer, so the real chance may be orders of magnitude lower.", "collisions_per_site_and_s_at_10_Pa": [5000.0, 4600.0, 4200.0], "log10_chance_per_collision_if_the_way_in_is_free": {"rev-vdW-DF2": [0.0, -0.2, -0.5], "r²SCAN+rVV10": [0.0, 0.0, 0.0], "optB88-vdW": [0.0, 0.0, -0.1], "RPBE": [-18.2, -15.8, -14.1], "range": [18.2, 15.8, 14.1], "range_without_RPBE": [0.0, 0.2, 0.5]}}}, "in_rev-vdW-DF2": {"apart": {"Rh(acac)(CO)2*": "Rh to 2 Rh; C to 1 Rh (×2)"}, "along_the_path": {"before": {"eV_against_the_top_on_the_structures_mesh": -0.33, "parting_Rh1–O15_Å": 2.17, "bonded": "Rh to 2 Rh; O to 1 Rh; C to 1 Rh"}, "top": {"eV_against_the_top_on_the_structures_mesh": 0.0, "parting_Rh1–O15_Å": 3.22, "bonded": "Rh to 3 Rh; O to 1 Rh; C to 1 Rh"}, "after": {"eV_against_the_top_on_the_structures_mesh": -0.07, "parting_Rh1–O15_Å": 3.92, "bonded": "Rh to 3 Rh; O to 1 Rh (×2); C to 1 Rh"}}, "at_the_top": {"bonds_to_the_slab_Å": {"Rh1–Rh(s)": [2.74, 2.79, 2.82], "O7–Rh(s)": [2.25], "C16–Rh(s)": [2.12]}, "own_bonds_Å": {"C2–C6": 1.51, "C6–O7": 1.29, "C6–C8": 1.4, "C8–C10": 1.43, "C10–C11": 1.52, "C10–O15": 1.26, "Rh1–C16": 1.88, "C16–O17": 1.19, "Rh1–C18": 1.85, "C18–O19": 1.16}, "bader_charge_e": -0.93, "bader_charges_e": {"Rh1": 0.29, "C2": 0.01, "C6": 0.74, "O7": -1.12, "C8": -0.09, "C10": 0.84, "C11": -0.01, "O15": -1.14, "C16": 0.83, "O17": -1.12, "C18": 0.9, "O19": -1.13}, "work_function_eV": {"the_layer_alone": 3.48, "with_it": 4.24}, "wavenumbers_cm-1": "44i 34 45 50 64 71 76 77 83 91 113 119 125 129 157 194 200 230 348 352 367 395 446 473 490 502 543 545 617 635 773 900 912 990 993 996 1009 1171 1217 1329 1338 1358 1414 1420 1423 1433 1480 1546 1781 1941 2925 2932 2988 2988 3029 3034 3088", "to_the_nearest_spectators_Å": ["O7–H(l) 1.75", "O15–H(l) 1.97", "C16–N(l) 2.78"], "structure_Å": "Rh1 0.00 0.00 1.81; C2 -4.96 1.93 3.82; H3 -4.15 2.64 4.06; H4 -5.70 2.50 3.23; H5 -5.41 1.60 4.77; C6 -4.39 0.80 3.00; O7 -4.07 1.10 1.78; C8 -4.21 -0.45 3.59; H9 -4.58 -0.58 4.61; C10 -3.47 -1.54 3.03; C11 -3.38 -2.83 3.81; H12 -2.33 -2.99 4.12; H13 -3.65 -3.67 3.15; H14 -4.02 -2.85 4.71; O15 -2.87 -1.47 1.93; C16 1.49 1.11 2.08; O17 2.37 1.46 2.80; C18 -0.29 -0.54 3.56; O19 -0.39 -0.86 4.67; Rh(s) -0.73 -0.09 -0.91; Rh(s) 1.25 1.69 0.05; Rh(s) 1.78 -0.95 -0.11; Rh(s) -5.33 0.45 0.04; H(l) -2.61 0.84 0.87; H(l) -2.37 -2.95 0.72; N(l) 3.08 0.65 -0.16"}}, "notes": ["Rh(acac)(CO)2* is bound differently on the clean face (Rh to 5 Rh; C to 1 Rh (×4); O to 1 Rh), so the two faces' values are of unlike states."], "doubts": ["Some of these results are doubtful; see the notes after them."], "notes_on_the_results": {"doubts": ["In rev-vdW-DF2 1 of 4 starts of Rh(acac)(CO)2* on the clean face didn't stay as they were. The lowest of those became Rh(CO)2* + acac*, 0.12 eV above the given state, which may be short-lived."]}, "run_times": ["a search for a fragment's layers with the learned potential PET-MAD (200 atoms): 6,459 s on 16 vCPUs (Intel Xeon).", "anneals by molecular dynamics, and relaxations with a learned potential, and not DFT (148 atoms): 104 s on one shared H100.", "relaxations with a learned potential, and not DFT (148 atoms): 1 s on one shared H100.", "rev-vdW-DF2 relaxation of a slab in our DFT code, 4 runs (148 atoms): 178 to 219 s each on 16 vCPUs (AMD EPYC).", "rev-vdW-DF2 single point on a slab in our DFT code, with a search for lower electronic states, 4 runs (148 to 167 atoms): 104 to 1,038 s each on 16 vCPUs (AMD EPYC, Intel Xeon).", "a search for a fragment's poses with the learned potential PET-MAD (139 atoms): 3,002 s on 16 vCPUs (Intel Xeon).", "a search for a step's saddles with the learned potential PET-MAD, 2 runs (139 to 167 atoms): 3,908 to 4,374 s each on 16 vCPUs (AMD EPYC, Intel Xeon).", "a search for a fragment's poses among spectators with the learned potential PET-MAD (167 atoms): 2,249 s on 16 vCPUs (Intel Xeon).", "rev-vdW-DF2 search for a saddle and its ends in our DFT code, with the learned potential PET-MAD choosing the steps (167 atoms): 24,129 s on 16 vCPUs (Intel Xeon).", "r²SCAN+rVV10 single point on a slab in our DFT code, with a search for lower electronic states, 2 runs (148 to 167 atoms): 378 to 1,163 s each on 16 vCPUs (Intel Xeon).", "optB88-vdW single point on a slab in our DFT code, with a search for lower electronic states, 2 runs (148 to 167 atoms): 126 to 132 s each on 16 vCPUs (AMD EPYC, Intel Xeon).", "RPBE single point on a slab in our DFT code, with a search for lower electronic states, 2 runs (148 to 167 atoms): 94 to 124 s each on 16 vCPUs (AMD EPYC).", "rev-vdW-DF2 force constants of an adsorbate by finite differences in our DFT code, 4 runs (167 atoms): 2,254 to 6,168 s each on 16 vCPUs (Intel Xeon)."]}